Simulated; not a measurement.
{"formula": "Au4AlSn", "space_group": "C2/m", "property": "plasma frequency and Fermi velocity", "method": {"name": "r²SCAN", "program": "The DFT code and BoltzTraP2 26.3.1", "known_error": "In our tests on 28 metals, its plasma frequencies missed the measured ones by 13% in the median and were mostly too high, most of all in the magnets Fe and FeSn, at 1.7 and 2.6 times the measured."}, "notes": ["BoltzTraP2 interpolated the bands from 3673 irreducible k-points. The sums over the Fermi surface are at 300 K, without spin–orbit coupling. The plasma frequency is Drude's, unscreened. All electrons are taken to have one mean free path λ, which isn't calculated. Correlations that make electrons heavier are left out."], "values": {"plasma_frequency_eV": 6.54, "rms_fermi_velocity_1e5_m_per_s": 10.6, "resistivity_times_mean_free_path_1e-16_ohm_m2": 12.8, "lowest_plasma_frequency_eV": 5.9, "highest_plasma_frequency_eV": 7.09, "resistivity_times_mean_free_path_along_best_axis_1e-16_ohm_m2": 11.1, "resistivity_times_mean_free_path_along_worst_axis_1e-16_ohm_m2": 15.5}, "structure": {"cell": {"a": 5.246, "b": 5.054, "c": 8.367, "beta": 92.38}, "sites": [["Au", "4i", 0.0289, 0, 0.6804], ["Au", "4i", 0.4485, 0, 0.1556], ["Al", "2a", 0, 0, 0], ["Sn", "2d", 0, 0.5, 0.5]], "relaxed_in": "r²SCAN", "starting_structure": "a calculated one from the Alexandria database"}, "ground_state": {"method": "r²SCAN", "program": "dft", "energy_above_hull_meV_per_atom": 69, "magnetic_order": "none"}, "notes_on_the_results": {"notes": ["The plasma frequency is 7.09 eV along b, 6.56 at 19° from a and 5.90 at 19° from the normal to the ab plane, with a root mean square of 6.54. On their own k-mesh, these sums have 0.27 states per eV and atom at the Fermi level.", "The resistivity times λ is 11.1 × 10⁻¹⁶ Ω m² along b, 12.5 at 20° from a and 15.5 at 10° from [101], with a harmonic mean of 12.8."]}, "run_times": {"this_property": ["r²SCAN single point with band energies (6 atoms, 432 k-points, bands at 185 k-points): 25 s on 4 vCPUs (Intel Xeon).", "r²SCAN single point with band energies, 8 runs (6 atoms, 432 k-points): from 9 s (bands at 1,225 k-points) to 16 s (bands at 1,224 k-points) on 16 vCPUs (AMD EPYC), summing to 1.8 min.", "BoltzTraP2, band interpolation and Boltzmann transport, 3 runs (6 atoms, 5 bands): from 9 s (185 irreducible k-points) to 18 s (1,379 irreducible k-points) on 4 vCPUs (AMD EPYC), summing to 40 s.", "BoltzTraP2, band interpolation and Boltzmann transport (6 atoms, 5 bands, 3,673 irreducible k-points): 38 s on 32 vCPUs (AMD EPYC).", "Together these used 53 vCPU-minutes."]}}